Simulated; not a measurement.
{"formula": "AgIn3P2Te2", "space_group": "P-4m2", "property": "point defect", "of": {"defect": "C on P's site"}, "method": {"name": "HSE06 supercell at one k-point, with the atoms held where r²SCAN+rVV10 left them after a search in PBEsol, and corrected for its size", "program": "VASP 6.6.1, with our DFT code for the band gap and the permittivities, and pydefect 0.10.1 for the correction", "known_error": "Only two deep acceptors' levels were checked, which were 0.06 and 0.13 eV deeper than measured."}, "notes": ["Only the nearest neighbours are listed, so longer bonds may be left out.", "A shallow level's depth isn't the hybrid's own, since the model takes its mass and permittivity from the study in r²SCAN.", "The remaining notes are on the crystal's structure and ground state.", "The ground state's two gaps alone don't show whether spin–orbit coupling has inverted the bands.", "r²SCAN+rVV10 puts Cu's and Ag's filled d levels too high, so such a compound's gap is typically 0.6 to 1.1 eV too narrow, and can close.", "With spin–orbit coupling a gap in r²SCAN+rVV10 is usually too narrow, unless the bands are inverted, so it needn't be nearer the real one than the gap without."], "caution": "Some of these results are doubtful; see the notes after them.", "structure": {"cell": {"a": 4.301, "c": 12.629}, "sites": [["Ag", "1a", 0, 0, 0], ["In", "1d", 0, 0, 0.5], ["In", "2f", 0.5, 0.5, 0.2755], ["P", "2g", 0, 0.5, 0.3877], ["Te", "2g", 0, 0.5, 0.8642]], "relaxed_in": "r²SCAN+rVV10", "starting_structure": "a calculated one, made by putting other elements into a structure from the Materials Project or the Crystallography Open Database and relaxing it with the learned potential PET-OMat"}, "values": {"host_band_gap_eV": 0.72, "stable_charges": [0, -1], "transition_levels": [{"charges": "0/-1", "above_valence_band_eV": 0.05, "below_conduction_band_eV": 0.68, "kind": "shallow acceptor"}]}, "ground_state": {"method": "r²SCAN+rVV10", "program": "our DFT code", "energy_above_hull_meV_per_atom": 25, "magnetic_order": "none"}, "notes_on_the_results": {"notes": ["Charges from +1 to −1 were calculated, in a supercell of 48 atoms whose images lie 9.6 Å apart. There, at one mean-value k-point, away from Γ, VASP relaxed ten defect structures with PBEsol, and then, with r²SCAN+rVV10, the best at each charge that the defect held. A relaxation stops, often at its first step in the second functional, once it is predicted to gain under 4 meV more in the first or 8 meV in the second, and that gain is counted. One that runs out of steps may have up to 50 meV left. The size correction (after Kumagai and Oba) uses a static permittivity of 11.1 to 11.6 by axis, from our DFT code's perturbation theory with r²SCAN. That functional gives this crystal a direct gap of only 0.35 eV, so the permittivity is a rough one, from a coarse k-mesh that avoids the points of high symmetry.", "VASP then ran HSE06 on two of the defect's structures and on the perfect cell, with the atoms held. Those are the states that were stable in r²SCAN or might become so, and the hybrid hasn't tested any other charge. The valence-band top is the perfect cell's highest level, moved by r²SCAN's step from its k-point to the true top, and the gap of 0.7 eV is HSE06's by our DFT code. These values leave out spin–orbit coupling, which narrows the ground state's gap by 0.12 eV.", "As the Fermi level rises through the gap, the defect's charge goes from 0 to −1. (0/−1) is shallow: no deeper state of its hole was found, and a hydrogen-like model with a calculated band mass of 0.47 free-electron masses binds it by roughly 0.049 eV. No positive state was found to be stable in the gap.", "Counting from the valence-band top, the study from r²SCAN+rVV10's energies, in the same gap, has (0/−1) shallow, about 0.049 eV from the valence-band top by a hydrogen-like model.", "At a charge of −1, it has 4 In at 2.23 Å, where P had 4 In at 2.58 Å.", "In HSE06 some of the charge is in a band at a charge of 0, so that state is left out.", "These further numbers aren't settled. A state at a charge of 0 isn't counted, since some of the charge is in a band. If it is counted, then by HSE06's own states, at 0 and −1, (0/−1) lies 0.14 eV above the valence-band top. The energy of so spread a hole depends on the cell. At its one k-point, the perfect crystal's highest filled level lies 0.08 eV below the valence-band top, and the hole gains up to 0.09 eV by exchange with itself."]}, "run_times": {"this_property": ["Our DFT code, r²SCAN single point, 2 runs (8 atoms): 6 s (36 k-points) and 9 s (144 k-points) on 4 vCPUs (AMD EPYC 9R45).", "Our DFT code, r²SCAN single point with band energies, 4 runs (8 atoms): from 10 s (100 k-points, bands at 3 k-points) to 29 s (100 k-points, bands at 78 k-points) on 4 vCPUs (Intel Xeon), summing to 65 s.", "Our DFT code, HSE06 single point with band energies (8 atoms, 147 k-points, bands at 4 k-points): 2.3 min on 16 vCPUs (AMD EPYC).", "Our DFT code, HSE06 single point (8 atoms, 147 k-points): 84 s on 16 vCPUs (Intel Xeon).", "Our DFT code, r²SCAN DFPT permittivity and Born charges with their ground state (8 atoms, 36 k-points): 3.2 min on 4 vCPUs (Intel Xeon 6975P-C).", "Our DFT code, r²SCAN DFPT Γ-point phonons with their ground state (8 atoms, 36 k-points): 26 min on 4 vCPUs (Intel Xeon Platinum 8375C).", "pydefect, finite-size charge corrections, 10 runs: 1 to 2 s each on 4 vCPUs, summing to 19 s.", "Its runs, timed or not, include those on the perfect crystal, and the semilocal search for the defect's structures."]}}